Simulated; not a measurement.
{"material": "amorphous SiO₂/largely crystalline HfO₂ with an oxide layer of 75% Ac and 25% Lu", "family": "dipole layers between amorphous silica and largely crystalline hafnia", "design": {"dopant": "Ac", "codopant": "Lu", "share": 25}, "added_cations_1e14_per_cm2": {"Ac": 5.44, "Lu": 1.81}, "method": "Learned potentials made this structure. NEP89 quenched the two films, and PET-MAD relaxed them, and then, with every mass set to 25 u, melted the middle of the stack at 5000 K, held it at 3200 K for 4.5 ps, cooled it to 1400 K in 9 ps and then to 100 K, and relaxed it. r²SCAN at 500 eV (PAW, Γ point, dipole correction) then relaxed it for up to 12 steps, towards 0.12 eV/Å. Atoms tagged 0 stayed where the potentials put them, and those tagged 2 moved as one body. The undoped stacks' and crystalline oxides' values were calculated beforehand in the DFT code, with the same PAW files. A threshold shift is the vacuum step of a blank, which is the same stack with a layer of HfO₂, less this stack's.", "check_against_measurements": "This method missed its check: for six elements, differences between mean shifts were 0.32 V off, where 0.25 was allowed and predicting no change gives 0.44. That supports a large change's direction, and not its size. The other quantities are unchecked. No measured shift was compared for Ac. No measured shift was compared for Lu.", "limits": "There is no silicon channel, gate metal or fixed charge, and the layer was put at the interface by hand. The potentials have no explicit long-range electrostatics. PET-MAD's energies favour large dipoles more than r²SCAN's do, so it probably exaggerates differences between layers. The slab's free faces can set its gap. The melt's height is fixed by an assumed volume for each oxide, which the added thickness mostly repeats.", "note": "This is one small glass. Its step scatters from glass to glass by 0.6 to 1.2 V, depending on the layer, so only the mean of many is a prediction. A state's shares are as the DFT code divides it among the atoms, and another division would give other shares.", "zero_of_the_shifts": "The blank only adds HfO₂ to HfO₂, which should shift nothing, yet its vacuum step lies 0.26 ± 0.05 V from that of the stack with no layer, for an unknown cause. So the zero of these shifts is unsure by about that much, and those from the blank were mostly more negative than the measured ones.", "threshold_shift_of_all_cells_V": {"mean": -0.499, "standard_error": 0.071, "cells": 128, "mean_from_the_stack_with_no_layer": -0.234}, "r2SCAN": {"vacuum_step_hafnia_less_silica_eV": -1.544, "slab_gap_eV": 3.938, "highest_filled_state_shares": {"O": 0.87, "Si": 0.0, "Hf": 0.01, "Lu": 0.09, "Ac": 0.03}, "lowest_empty_state_shares": {"O": 0.44, "Si": 0.0, "Hf": 0.52, "Lu": 0.0, "Ac": 0.04}, "threshold_shift_V": -0.286, "largest_force_left_eV_per_angstrom": 0.078, "dopants": {"Ac": {"effective_coordination_number": 5.43, "oxygen_bond_angstrom": 2.524, "share_of_its_oxygens_on_Si": 0.45, "share_of_its_oxygens_on_Hf": 0.61}, "Lu": {"effective_coordination_number": 6.11, "oxygen_bond_angstrom": 2.235, "share_of_its_oxygens_on_Si": 0.27, "share_of_its_oxygens_on_Hf": 0.73}}, "Si_O_Si_bridges": 41, "oxygens_on_one_Si": 14, "O_O_bonds": 0}, "structure_from_the_learned_potentials": {"cell_angstrom": [10.5, 10.5, 30.0], "elements": "O O Si O O Si O O O O Si Si O Si O O Si Si Si O Si O O O Si Si O O O O Si Si O O O O Si O O O O O Si O Si Si O Si O O O O Si O O O O O O O O Si O Si Si Si O O Si O O O O O Hf O O O O O O Hf Hf Hf Hf O Hf Hf O O O O O O O Hf O Hf O O O O O O Hf O Hf Hf O O Hf O Hf O O O O O Hf Hf Hf O O Hf O O O Hf O O O Hf Hf O O Hf O O O O Hf Hf O O O Lu O Ac Ac O O O O O O O O Lu O Ac O Ac Ac Ac", "tags": "10011100110111100111001010010100011010000001010000110001011001111111010121122121211112211111222221211221122211222122111111112222111221221211222211111111111111111111", "positions_angstrom": [[10.045, 4.566, 11.502], [4.109, 6.675, 7.582], [1.584, 4.051, 8.105], [5.705, 9.091, 11.962], [6.041, 6.478, 11.341], [2.486, 5.437, 10.696], [2.352, 7.379, 5.829], [8.678, 5.124, 7.722], [5.305, 0.579, 10.258], [8.795, 3.208, 9.792], [1.629, 8.667, 6.55], [0.398, 5.038, 12.764], [0.894, 8.572, 10.705], [2.108, 8.325, 9.707], [7.312, 0.634, 12.258], [1.655, 8.47, 8.176], [7.398, 9.168, 8.638], [5.851, 0.195, 11.737], [8.146, 1.454, 13.462], [5.058, 7.43, 13.697], [3.836, 0.393, 6.407], [2.869, 3.189, 7.637], [10.07, 6.227, 13.584], [0.127, 3.354, 7.941], [8.599, 6.855, 14.094], [7.943, 5.652, 6.358], [7.91, 9.407, 5.538], [2.737, 6.861, 10.024], [6.96, 10.434, 7.718], [3.383, 9.326, 9.947], [5.672, 6.67, 8.002], [6.789, 10.482, 6.097], [5.194, 10.15, 5.857], [2.689, 1.305, 10.173], [1.232, 4.48, 16.119], [5.534, 3.272, 6.764], [6.11, 7.583, 12.519], [0.074, 8.82, 6.062], [6.182, 8.06, 8.698], [6.534, 6.389, 6.671], [7.602, 4.289, 5.486], [2.514, 9.981, 6.155], [3.943, 3.288, 6.408], [4.942, 2.503, 17.196], [9.007, 8.393, 6.264], [1.064, 3.162, 15.193], [3.984, 0.674, 8.013], [2.973, 6.073, 6.576], [8.116, 2.613, 7.389], [3.692, 1.853, 5.653], [2.576, 2.789, 12.231], [1.727, 4.41, 9.71], [9.042, 3.619, 8.237], [3.614, 4.779, 5.754], [7.008, 1.477, 5.453], [3.99, 4.847, 10.981], [8.846, 6.849, 5.711], [1.761, 5.673, 12.152], [0.627, 3.794, 13.747], [8.65, 8.45, 7.862], [5.913, 5.393, 8.97], [3.834, 0.337, 9.565], [8.714, 2.642, 12.495], [9.568, 3.051, 11.195], [1.832, 1.532, 11.552], [5.604, 5.125, 10.564], [7.758, 7.583, 12.902], [6.088, 3.743, 11.225], [7.038, 2.917, 6.223], [7.931, 9.579, 10.084], [1.665, 5.462, 7.327], [0.246, 1.89, 11.088], [0.356, 6.114, 24.54], [6.702, 2.652, 20.53], [0.209, 7.106, 18.868], [7.996, 7.856, 22.532], [5.276, 0.86, 22.727], [9.293, 2.692, 20.843], [8.041, 2.604, 24.486], [1.299, 8.766, 19.581], [0.351, 2.615, 24.546], [4.543, 3.044, 12.415], [2.865, 7.885, 20.453], [7.995, 7.239, 16.917], [2.802, 4.447, 20.377], [0.349, 9.617, 24.547], [6.748, 4.355, 24.113], [5.531, 9.599, 18.164], [7.04, 9.077, 16.953], [1.76, 6.683, 17.664], [1.528, 6.074, 20.18], [3.975, 8.009, 18.577], [7.996, 4.353, 22.528], [8.041, 9.601, 24.492], [5.276, 4.36, 22.723], [1.498, 7.866, 24.118], [0.026, 0.862, 22.73], [8.209, 1.004, 20.223], [2.746, 7.872, 22.531], [4.44, 4.425, 19.052], [7.955, 3.946, 18.472], [7.996, 0.852, 22.534], [5.276, 7.863, 22.726], [8.837, 9.634, 20.853], [5.258, 6.323, 19.046], [0.024, 7.865, 22.731], [4.16, 2.611, 23.013], [6.747, 7.856, 24.116], [4.143, 9.985, 16.309], [6.7, 5.94, 20.353], [1.496, 0.865, 24.121], [8.046, 6.1, 24.487], [9.412, 2.61, 23.015], [9.404, 1.097, 18.629], [5.6, 2.608, 24.54], [2.792, 9.617, 24.491], [2.073, 8.141, 15.166], [1.631, 3.154, 19.47], [7.902, 4.29, 20.401], [3.364, 1.267, 16.72], [5.16, 2.339, 19.272], [9.655, 5.977, 17.353], [4.814, 0.997, 12.732], [7.88, 7.761, 20.489], [2.747, 4.363, 22.528], [2.797, 6.115, 24.482], [2.794, 2.618, 24.489], [9.414, 6.109, 23.014], [9.239, 6.132, 20.727], [3.978, 0.706, 18.727], [6.323, 6.217, 17.358], [9.41, 9.612, 23.018], [6.745, 0.855, 24.118], [6.188, 8.288, 19.554], [5.603, 6.109, 24.537], [4.164, 6.112, 23.009], [4.039, 6.226, 20.845], [0.026, 4.36, 22.729], [3.707, 9.59, 20.931], [8.737, 7.861, 18.723], [1.501, 4.363, 24.116], [4.159, 9.612, 23.016], [5.598, 9.608, 24.544], [2.747, 0.869, 22.534], [1.686, 0.432, 17.437], [0.682, 6.603, 15.844], [3.856, 2.593, 20.828], [6.403, 3.918, 15.789], [3.393, 9.22, 13.633], [7.368, 2.019, 14.725], [9.11, 7.936, 15.196], [1.719, 0.192, 12.437], [0.162, 8.502, 17.173], [7.775, 5.858, 15.04], [10.336, 2.322, 15.887], [6.53, 0.602, 19.066], [2.378, 2.194, 15.231], [2.311, 8.773, 17.221], [9.252, 0.34, 13.862], [1.91, 0.759, 20.163], [4.904, 3.854, 14.061], [9.653, 9.741, 11.634], [10.252, 3.51, 18.014], [9.585, 0.002, 16.414]]}, "structure_after_r2SCAN": {"cell_angstrom": [10.5, 10.5, 30.0], "elements": "O O Si O O Si O O O O Si Si O Si O O Si Si Si O Si O O O Si Si O O O O Si Si O O O O Si O O O O O Si O Si Si O Si O O O O Si O O O O O O O O Si O Si Si Si O O Si O O O O O Hf O O O O O O Hf Hf Hf Hf O Hf Hf O O O O O O O Hf O Hf O O O O O O Hf O Hf Hf O O Hf O Hf O O O O O Hf Hf Hf O O Hf O O O Hf O O O Hf Hf O O Hf O O O O Hf Hf O O O Lu O Ac Ac O O O O O O O O Lu O Ac O Ac Ac Ac", "tags": "10011100110111100111001010010100011010000001010000110001011001111111010121122121211112211111222221211221122211222122111111112222111221221211222211111111111111111111", "positions_angstrom": [[9.942, 4.803, 11.38], [4.109, 6.675, 7.582], [1.584, 4.051, 8.105], [5.68, 9.266, 11.852], [5.997, 6.62, 11.29], [2.493, 5.513, 10.652], [2.352, 7.379, 5.829], [8.678, 5.124, 7.722], [5.216, 0.784, 10.25], [8.732, 3.275, 9.78], [1.629, 8.667, 6.55], [0.311, 5.289, 12.635], [0.883, 8.598, 10.716], [2.097, 8.38, 9.72], [7.304, 0.827, 12.188], [1.655, 8.47, 8.176], [7.398, 9.168, 8.638], [5.844, 0.371, 11.688], [8.09, 1.683, 13.41], [5.104, 7.64, 13.651], [3.836, 0.393, 6.407], [2.869, 3.189, 7.637], [10.026, 6.512, 13.45], [0.127, 3.354, 7.941], [8.56, 7.13, 13.979], [7.943, 5.652, 6.358], [7.91, 9.407, 5.538], [2.774, 6.925, 9.967], [6.96, 10.434, 7.718], [3.343, 9.422, 9.978], [5.672, 6.67, 8.002], [6.789, 10.482, 6.097], [5.194, 10.15, 5.857], [2.563, 1.393, 10.091], [1.021, 4.954, 15.915], [5.534, 3.272, 6.764], [6.091, 7.771, 12.422], [0.074, 8.82, 6.062], [6.182, 8.06, 8.698], [6.534, 6.389, 6.671], [7.602, 4.289, 5.486], [2.514, 9.981, 6.155], [3.943, 3.288, 6.408], [4.76, 3.044, 17.103], [9.007, 8.393, 6.264], [0.906, 3.569, 15.085], [3.984, 0.674, 8.013], [2.973, 6.073, 6.576], [8.116, 2.613, 7.389], [3.692, 1.853, 5.653], [2.564, 2.922, 12.153], [1.745, 4.449, 9.694], [9.042, 3.619, 8.237], [3.614, 4.779, 5.754], [7.008, 1.477, 5.453], [3.992, 4.929, 10.965], [8.846, 6.849, 5.711], [1.725, 5.814, 12.062], [0.493, 4.018, 13.581], [8.65, 8.45, 7.862], [5.913, 5.393, 8.97], [3.762, 0.436, 9.572], [8.619, 2.921, 12.491], [9.501, 3.25, 11.193], [1.766, 1.693, 11.504], [5.61, 5.221, 10.576], [7.744, 7.815, 12.752], [6.118, 3.884, 11.295], [7.038, 2.917, 6.223], [7.895, 9.619, 10.077], [1.665, 5.462, 7.327], [0.19, 2.107, 11.101], [0.11, 6.706, 24.409], [6.48, 3.215, 20.454], [0.044, 7.65, 18.765], [7.75, 8.448, 22.4], [5.03, 1.452, 22.596], [9.076, 3.294, 20.724], [7.795, 3.196, 24.355], [1.122, 9.321, 19.461], [0.105, 3.206, 24.414], [4.521, 3.179, 12.404], [2.693, 8.455, 20.318], [7.854, 7.682, 16.783], [2.611, 5.026, 20.229], [0.103, 10.209, 24.416], [6.503, 4.947, 23.982], [5.403, 10.147, 18.004], [6.903, 9.55, 16.815], [1.61, 7.163, 17.597], [1.338, 6.66, 20.119], [3.814, 8.551, 18.443], [7.75, 4.945, 22.397], [7.795, 10.193, 24.361], [5.03, 4.952, 22.592], [1.252, 8.458, 23.987], [-0.22, 1.454, 22.598], [8.002, 1.588, 20.095], [2.5, 8.463, 22.4], [4.245, 4.994, 18.916], [7.676, 4.414, 18.346], [7.75, 1.444, 22.402], [5.03, 8.455, 22.594], [8.606, 10.21, 20.734], [5.074, 6.87, 18.882], [-0.222, 8.457, 22.6], [3.914, 3.203, 22.881], [6.501, 8.448, 23.985], [4.033, 10.475, 16.222], [6.506, 6.512, 20.196], [1.25, 1.457, 23.99], [7.8, 6.692, 24.355], [9.166, 3.202, 22.884], [9.272, 1.637, 18.586], [5.354, 3.2, 24.409], [2.546, 10.208, 24.36], [1.988, 8.535, 15.102], [1.468, 3.741, 19.287], [7.683, 4.848, 20.268], [3.234, 1.759, 16.62], [4.969, 2.907, 19.161], [9.493, 6.471, 17.295], [4.819, 1.131, 12.734], [7.687, 8.33, 20.341], [2.501, 4.955, 22.396], [2.551, 6.707, 24.35], [2.548, 3.21, 24.358], [9.168, 6.701, 22.883], [9.02, 6.697, 20.632], [3.826, 1.265, 18.636], [6.175, 6.71, 17.231], [9.164, 10.204, 22.887], [6.499, 1.447, 23.987], [6.005, 8.867, 19.424], [5.357, 6.701, 24.406], [3.918, 6.704, 22.878], [3.857, 6.795, 20.717], [-0.22, 4.952, 22.598], [3.501, 10.163, 20.813], [8.556, 8.395, 18.582], [1.255, 4.955, 23.985], [3.913, 10.204, 22.885], [5.353, 10.2, 24.413], [2.501, 1.461, 22.403], [1.566, 0.924, 17.339], [0.557, 7.073, 15.751], [3.648, 3.192, 20.716], [6.366, 4.243, 15.72], [3.444, 9.487, 13.587], [7.296, 2.185, 14.698], [9.036, 8.258, 15.047], [1.654, 0.355, 12.386], [0.018, 8.984, 17.044], [7.731, 6.165, 14.942], [10.177, 2.764, 15.798], [6.39, 1.195, 18.864], [2.25, 2.667, 15.154], [2.16, 9.272, 17.105], [9.244, 0.618, 13.795], [1.695, 1.328, 19.994], [4.781, 4.02, 14.038], [9.66, 9.872, 11.628], [10.053, 4.029, 17.883], [9.354, 0.466, 16.34]]}, "run_times": ["melt and quench of 2 cells with the learned potential PET-MAD, 64 runs (164 atoms): 3,224 to 7,169 s each on 4 vCPUs (AMD EPYC, Intel Xeon).", "r²SCAN relaxation, 128 runs (164 atoms): 343 to 2,541 s each on 16 vCPUs (AMD EPYC, Intel Xeon).", "HSE06 single point, 4 runs (164 atoms): 760 to 2,092 s each on 16 vCPUs (AMD EPYC, Intel Xeon)."]}